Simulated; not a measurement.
{"formula": "NbS", "space_group": "P6_3/mmc", "property": "orbital make-up of the electronic states", "method": {"name": "r²SCAN, with Löwdin's projections of the states", "program": "our DFT code", "known_error": "In our tests on 61 crystals, our DFT code and VASP agreed within 0.05 eV on a centre and 1 point on a share nine times in ten, but another choice of orbitals often changes a share by 10 to 60% of itself, and typically moves a centre by 0.1 eV, or by 0.3 for an early metal's d and 0.7 for a metal's p."}, "notes": ["Our DFT code projects the states on free atoms' orbitals, made orthogonal by Löwdin's method, and our own script averages over energy, so counts and shares are approximate.", "A shell's centre is the mean energy of the middle 80% of its filled states, over all its element's atoms, and its marks are the means around their 10% and 90% points. Its count includes its share of the bonds, so a formally empty shell has one too.", "Energies are from the Fermi level, and states are counted down to −17 eV. A shell may have gaps between its marks, so its centre is a mean and needn't be a level. Weight in a distant band can pull a mark far out, and the centre too.", "Densities of states are of both spins, and are converged to about 5%, except beside narrow peaks and in dips. Those at the Fermi level are averaged over about 0.1 eV, so beside a steep edge they take in its tail.", "The rest of the states lies in shells that aren't named, such as most elements' outer s, or in no orbital, as between the atoms. Most metals' empty p shells aren't projected on, so their neighbours' counts and shares take in part of that weight."], "structure": {"cell": {"a": 3.299, "c": 6.624}, "sites": [["Nb", "2a", 0, 0, 0], ["S", "2c", "1/3", "2/3", 0.25]], "relaxed_in": "r²SCAN", "starting_structure": "a measured one from the Crystallography Open Database"}, "values": {"filled_shells": {"Nb 4d": {"electrons_per_atom": 4.4, "centre_eV": -3.43, "lower_mark_eV": null, "upper_mark_eV": -0.5}, "S 3p": {"electrons_per_atom": 4.3, "centre_eV": -6.13, "lower_mark_eV": -7.8, "upper_mark_eV": -4.0}}, "states_at_the_fermi_level_per_eV_per_atom": 0.68, "mean_states_per_eV_per_atom_in_ranges_from_the_fermi_level": {"−1.5 to 0 eV": 0.48, "−0.3 to 0 eV": 0.61, "0 to 0.3 eV": 0.63, "0 to 1.5 eV": 0.68}, "shares_at_the_fermi_level_percent": {"Nb 4d": 84, "S 3p": 9, "the rest": 7}, "states_at_the_fermi_level_per_eV_per_atom_of_its_element": {"Nb 4d": 1.14, "S 3p": 0.13}}, "ground_state": {"method": "r²SCAN", "program": "our DFT code", "energy_above_hull_meV_per_atom": 77, "magnetic_order": "none"}, "notes_on_the_results": {"notes": ["Part of Nb 4d lies far down, among the s bands, which pull its lower mark down to −9.4 eV, so that isn't given as a value.", "Within 1.5 eV of the Fermi level the density of states, per eV and atom and averaged over about 0.1 eV, is highest (0.89) at the upper end of that range. Within 1.5 eV of the Fermi level it is lowest (0.34) at −0.80 eV."]}, "run_times": {"this_property": ["Our DFT code, r²SCAN single point with density of states (4 atoms, 864 k-points, 5,290-point k-mesh for the density of states): 6 s on 4 vCPUs (AMD EPYC)."]}}